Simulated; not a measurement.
{"defect": "a vacancy of O", "passivant": "H", "place": "0.8 Å into the amorphous Al₂O₃ from interface 1, the Ga face, (0001), of Al₀.₂₅Ga₀.₇₅N under Al₂O₃", "stack": "Al₂O₃ on Al₀.₂₅Ga₀.₇₅N(0001)", "series": ["the passivants of one O vacancy (at O161, a vacancy of O) in a stack of Al₂O₃ on Al₀.₂₅Ga₀.₇₅N(0001), by the passivant", "H at the O vacancy of amorphous Al₂O₃ in a stack of Al₂O₃ on Al₀.₂₅Ga₀.₇₅N(0001), by its depth at interface 1, the Ga face, (0001), of Al₀.₂₅Ga₀.₇₅N under Al₂O₃"], "model": "The clean cell has 285 atoms and is 11.5 × 11.5 Å in the plane. It repeats 13 Å of Al₀.₂₅Ga₀.₇₅N and 11 Å of amorphous Al₂O₃, with no vacuum. The cell is a periodic stack of 13 Å of Al₀.₂₅Ga₀.₇₅N(0001), at GaN's r²SCAN lattice in the plane, and 11 Å of amorphous Al₂O₃, of about 3.2 g/cm³. The alloy's Al atoms lie at random, while its band edges are those of an ordered crystal. The channel's two faces have 12 N–Al, 10 Ga–O, 4 Al–O, 3 N–H and 1 Ga–H bonds. The film has just enough oxygen to close every shell. The learned potentials NEP89 and PET-MAD melted the film and cooled it over about 110 ps, with restraints that kept the faces' chosen bonds, the layers and a small dipole, and hindered its crystallising. It was chosen from several such quenches for a clean gap and a weak field in the channel, in r²SCAN, as Al₂O₃ on GaN(0001), whose elements were then changed. r²SCAN made and undid 24 defects in it, to let it settle, and relaxed its atoms and its period. A real interface has many local structures, and this is only one model. The disorder of so small a cell leaves a built-in field of about 0.6 V/nm in the film, in HSE06, which shifts its levels with depth. The Al₂O₃ has partly ordered, following the crystal, with its O in five planes, so it is no true glass, though its band edges are taken as the glass's.", "method": "Plane-wave PAW DFT in our DFT code, with waves that fade out about a cutoff of 510 eV and end at 561, the one k-point (¼, ¼, ¼) and 0.01 eV of Gaussian smearing. The meta-GGA r²SCAN and the screened hybrid HSE06 each relaxed all the atoms, at a fixed lattice. The learned potential PET-MAD, which knows no charge, relaxed 50 starts of the bare defect and 44 with the passivant, and proposed their forms. Rough neutral single points, and then the relaxed states' orbitals, suggested which charges could be stable with the Fermi level between about -0.3 and 5.2 eV on HSE06's scale below. No charge past ±4 was tried, nor past ±2 in a cell that differs from the clean one only by an O atom or an added H. r²SCAN relaxed the likeliest forms, and any that were built by rule, with the charge +2, +1 or 0 when bare and +3, +2, +1 or 0 with the passivant. In each charge that the bare defect or the passivated one held, it also relaxed any new form among the lowest two that another learned potential found from those forms and 32 or more distortions. For the bare and the passivated defect that search had two rounds, whose starts and forms are counted together, repeats included. The second had more and other distortions, and handed up to twice as many forms to r²SCAN. HSE06 relaxed the lowest of them, and further starts. Each charge's lowest state was then solved again with a free spin and a search for lower electronic states. A charge counts only if it stays at the defect, and its periodic images are removed by this study's own solution of Komsa and Pasquarello's model for layered dielectrics. The single points are only of the charges that HSE06 holds. So small a cell can't show a shallow level. A layer's band edges are calculated apart, in the same functional on a k-mesh, and lined up by the potential at its inner atoms. They are the bulk material's, and lack a thin layer's confinement, though a monolayer's are those of the lone sheet. A crystal's have r²SCAN's shift from spin–orbit coupling, which nothing else has, and a glass's lie in the tails of its bands. No energy has vibrations or temperature.", "known_errors": "Against 10 measured activation energies of H₂'s reaction with dangling bonds and of the H's loss, with zero-point terms, HSE06 was 0.35 eV off on average (16% of their size). That missed our marks, but beat predicting no change between like cases. The others' mean misses were: HISS 0.36 eV (17%), r²SCAN 0.39 eV (18%). At the Si and Ge of a channel, its barriers counted from H₂ in the gas were on average 0.33 eV too low (21%), and its energies to free an H atom 0.48 eV too high (18%). Some of the measured barriers count from H₂ dissolved in the oxide, which could move that first error by 0.1 eV (6%) either way. Those are all in Si, SiGe, SiC or SiO₂, and no other material's, passivant's or step's energy was checked. r²SCAN's anharmonic X–H stretches were on average 2.6% from 12 measured ones, some of them on free surfaces. That failed our check, as it did no better between like cases than predicting no change. Against 10 measured levels of dangling bonds at Si and SiC under SiO₂, HSE06 was 0.58 eV off on average (28% of the gap). That failed our check, as it did no better between like cases than predicting no change. On Si its +1/0 levels were on average 0.31 eV too low (28%), and its 0/−1 levels 0.13 eV too high (12%). On SiC those of a C adatom over a second-layer C, which may not be the measured centre, were 2.01 eV too high (62%). On the hollow site, which was tried afterwards, its +1/0 level was 0.43 eV too low (13%), and its 0/−1 level 0.92 eV too high (28%). Against 46 measured levels of main-group defects in bulk crystals, placed in the middle of such stacks' channels, HSE06 gave a value for 43, and was 0.13 eV off on average (7% of the gap). That missed our marks, but beat predicting no change between like cases. Against 24 measured levels of transition metals placed likewise, HSE06 was 0.18 eV off on average (13% of the gap). That passed our check. Against 9 measured levels in insulators, which are less surely assigned, HSE06 gave a value for 7, and was 0.54 eV off on average (8% of the insulator's calculated gap), mostly too low. That missed our marks, but beat predicting no change between like cases. Against 36 measured valence offsets at insulators, HSE06 was 0.73 eV off on average (36% of their size), mostly too low. That missed our marks, but beat predicting no change between like cases. HSE06's isotropic hyperfine couplings were a median of 22% from 9 measured ones. That missed our marks, but beat predicting no change between like cases. This stack's HSE06 barrier for holes from Al₀.₂₅Ga₀.₇₅N into amorphous Al₂O₃, at its (0001) face, is 0.77 eV (77%) under the median of 2 laboratories' measurements. This stack's HSE06 barrier for electrons from Al₀.₂₅Ga₀.₇₅N into amorphous Al₂O₃, at its (0001) face, is 0.64 eV (30%) under one laboratory's measurement. A 4×4 k-mesh moved r²SCAN's formation energies of seven defects by up to 0.03 eV (about 1%) in a stack on Si that is 12 Å wide, and a Si vacancy's by 0.18 eV (about 5%) in one of 11 Å. The search for forms had one round unless the method says two, and it can miss a lower one, above all in a glass. After one round, a harder search put some charge over 0.1 eV lower in r²SCAN in 18 of 70 random defects, by 0.55 eV on average (19% of those formation energies) and up to 1.3. After two, a third round did so in 8 of 50 others, by 0.47 eV on average (23% of those formation energies) and up to 1.0. A state with fewer than two unpaired electrons had our DFT code's light search for lower electronic states, and its standard one lowered none of 180 such states. In 139 defects, VASP's r²SCAN levels on the same structures differed by 0.02 eV on average (0.8% of the first layer's HSE06 gap). In 73 cases drawn at random, a wider search from another seed found a passivated form over 0.1 eV lower in r²SCAN for 21, by up to 3.44 eV (74% of its binding energy). In 69 cases, VASP's r²SCAN binding energy on the same structures differed by 0.03 eV on average (0.5%).", "notes": ["In HSE06's charge +3 the passivant has left the vacancy's neighbours, and bonds only to O164. That charge's energies and levels are those of the open vacancy with the passivant beside it.", "In HSE06's charge +2 the passivant has left the vacancy's neighbours, and bonds only to O164. That charge's energies and levels are those of the open vacancy with the passivant beside it.", "The lone interstitial: In HSE06's charge +1 it brings the new bonds Al173–O243 and O263–H286. In HSE06's charge −1 it brings the new bonds Al173–O243, Al192–O263 and Al252–H286.", "Bare: In r²SCAN charge +2 lies 0.18 eV lower, by its relaxation alone, once the defect has moved to a site nearby, which isn't counted here.", "Bare: No vacancy was annealed. An ionic glass can close up around an ionised one, so charge +2 may reach lower forms, which would raise its levels. In two bulk cells of amorphous IGZO, anneals gained 0.5 to 0.9 eV, though much of that may have been the glass's own ageing.", "Bare: The defect may have further levels in its own layer's wider gap, since a charge whose orbital lies in the bands of Al₀.₂₅Ga₀.₇₅N can't be kept on it here.", "With the passivant: In r²SCAN charge +3 lies 0.15 eV lower, by its relaxation alone, once the defect has moved to a site nearby, which isn't counted here.", "With the passivant: The defect may have further levels in its own layer's wider gap, since a charge whose orbital lies in the bands of Al₀.₂₅Ga₀.₇₅N can't be kept on it here."], "conventions": "Edges, levels and orbitals count from each functional's own valence edge of Al₀.₂₅Ga₀.₇₅N, where that layer comes nearest to the bare defect, though a lone interstitial inside that layer counts from the edge at its own place. A built-in field makes that edge vary with depth, which moves any energy that changes the charge. A binding energy is what it takes to remove the passivant, and a reaction energy is negative where passivation gives energy off. An energy at an edge or at mid-gap has the Fermi level there in Al₀.₂₅Ga₀.₇₅N, and each defect in its lowest held charge. Atoms keep their numbers in the clean stack, added ones follow those, and z runs across the layers. Each near atom is at its periodic image nearest the defect, so a bond may cross the cell's edge. An IAO charge is an atom's charge in our DFT code's intrinsic atomic orbitals.", "band_edges_eV": {"HSE06": {"Al₀.₂₅Ga₀.₇₅N": {"valence": 0.0, "conduction": 3.71}, "amorphous Al₂O₃": {"valence": -0.29, "conduction": 5.15}}, "HISS": {"Al₀.₂₅Ga₀.₇₅N": {"valence": 0.0, "conduction": 4.6}, "amorphous Al₂O₃": {"valence": -0.5, "conduction": 6.0}}, "TASK": {"Al₀.₂₅Ga₀.₇₅N": {"valence": 0.0, "conduction": 3.67}, "amorphous Al₂O₃": {"valence": -0.14, "conduction": 5.98}}, "r²SCAN": {"Al₀.₂₅Ga₀.₇₅N": {"valence": 0.0, "conduction": 2.89}, "amorphous Al₂O₃": {"valence": -0.03, "conduction": 4.34}}, "G₀W₀ from HSE06, in the bulk crystal, on HSE06's scale, with no like correction to the defect's levels": {"known_error": "G₀W₀'s edges aren't shown to be better than the hybrids'. It has no vertex terms or vibrations, its gap of Si is 1.41 eV, or 26% over the 1.12 measured at room temperature, and a start from r²SCAN made seven crystals' gaps 6 to 15% narrower.", "Al₀.₂₅Ga₀.₇₅N": {"valence": -0.83, "conduction": 3.65}}}, "binding_energy_eV": {"against a free H atom": {"with both in charge +2": {"HSE06": 1.67, "HISS": 1.67, "r²SCAN": 1.72}, "with both in charge +1": {"HSE06": 3.47, "HISS": 3.59, "r²SCAN": 3.54}, "at the valence edge": {"HSE06": 3.88, "HISS": 4.34, "r²SCAN": 3.12}, "at mid-gap": {"HSE06": 2.91, "HISS": 2.98, "r²SCAN": 3.22}, "at the conduction edge": {"HSE06": 2.07, "HISS": 1.84, "r²SCAN": 2.38}}, "against interstitial H, as found at one place 4.8 Å into the amorphous Al₂O₃": {"at the valence edge, where HSE06 gives that the charge +1": {"r²SCAN": -1.25}, "at mid-gap, where HSE06 gives that the charge +1": {"HSE06": -0.21, "r²SCAN": 0.3}, "at the conduction edge, where HSE06 gives that the charge −1": {"HSE06": -0.08, "r²SCAN": 0.4}}}, "reaction_energy_at_mid-gap_eV": {"exchanging atoms with H₂ molecules": {"HSE06": -0.64, "HISS": -0.71, "r²SCAN": -0.89}}, "effect on the gap of Al₀.₂₅Ga₀.₇₅N": {"bare, it has a deep level in the gap; with the passivant, it has a deep level in the gap, but in charge +3 the passivant has left the vacancy": ["HSE06", "HISS", "TASK", "r²SCAN"]}, "lowest_held_charges_as_the_Fermi_level_rises_through_that_gap": {"bare": {"HSE06": ["+2", "0"], "HISS": ["+2", "0"], "TASK": ["+2", "0"], "r²SCAN": ["+2", "0"]}, "passivated": {"HSE06": ["+3", "+1"], "HISS": ["+3", "+1"], "TASK": ["+3", "+1"], "r²SCAN": ["+3", "+1"]}}, "charge_transition_levels_eV": {"bare": {"+2/+1, which are never the lowest together in HSE06": {"HSE06": 2.42, "HISS": 2.91, "TASK": 1.93, "r²SCAN": 1.76}, "+2/0": {"HSE06": 2.37, "HISS": 2.88, "TASK": 1.86, "r²SCAN": 1.75}, "+1/0, which are never the lowest together in HSE06": {"HSE06": 2.32, "HISS": 2.85, "TASK": 1.8, "r²SCAN": 1.74}}, "passivated": {"+3/+2, which are never the lowest together in HSE06": {"HSE06": 2.21, "HISS": 2.67, "TASK": 1.68, "r²SCAN": 1.4}, "+3/+1": {"HSE06": 1.41, "HISS": 1.83, "TASK": 0.64, "r²SCAN": 0.67}, "+2/+1, which are never the lowest together in HSE06": {"HSE06": 0.62, "HISS": 0.99, "TASK": -0.41, "r²SCAN": -0.05}}}, "agreement_of_the_functionals": {"spread_of_the_binding_energy_at_mid-gap": "0.31 eV, or 11% of HSE06's binding energy", "all_give_the_reaction_with_the_elements_one_sign": true}, "bare_at_mid-gap_in_HSE06": [{"charge": "+2", "net_spin_moment_mu_B": 0, "atoms": [{"atom": "Al211", "bonds_angstrom": {"O165": 1.707, "O164": 1.753, "O267": 1.778, "O232": 1.833}, "bond_angles_degrees": [94.3, 101.4, 103.7, 105.8, 113.2, 132.5], "iao_charge": 1.31, "iao_charge_in_the_clean_stack": 1.29}, {"atom": "Ga146", "bonds_angstrom": {"N128": 1.87, "N131": 1.874, "N132": 1.898}, "bond_angles_degrees": [116.3, 119.2, 120.3], "iao_charge": 0.93, "iao_charge_in_the_clean_stack": 0.94}, {"atom": "Al200", "bonds_angstrom": {"O278": 1.769, "O157": 1.824, "O162": 1.827, "O177": 1.872, "O232": 1.991}, "iao_charge": 1.33, "iao_charge_in_the_clean_stack": 1.29}], "distances_across_the_defect_angstrom": {"Al211–Al200": 3.42, "Al211–Ga146": 3.78, "Ga146–Al200": 3.86}, "largest_move_of_a_host_atom_angstrom": {"within 5 Å": 0.38, "beyond": 0.27}, "localised_orbitals": [{"eV": 3.51, "spin": "both", "filling": 0.0, "share_on_the_near_atoms": 0.59, "largest_shares": {"Ga146": 0.19, "N132": 0.08, "Al211": 0.05, "O164": 0.04}}], "included_correction_for_periodic_images_eV": 0.42}], "passivated_in_HSE06": [{"charge": "+3", "net_spin_moment_mu_B": 0, "atoms": [{"atom": "H286", "bonds_angstrom": {"O164": 0.967}, "iao_charge": 0.4}, {"atom": "Ga149", "bonds_angstrom": {"N134": 1.876, "N133": 1.888, "N131": 1.896}, "bond_angles_degrees": [116.9, 116.9, 118.0], "iao_charge": 0.95, "iao_charge_in_the_clean_stack": 0.94}, {"atom": "O164", "bonds_angstrom": {"H286": 0.967, "Al211": 1.774, "Al189": 2.032}, "bond_angles_degrees": [87.5, 106.4, 134.0], "iao_charge": -0.75, "iao_charge_in_the_clean_stack": -0.84}], "new_bonds_angstrom": {"O164–H286": 0.97, "O217–Al276": 2.0}, "broken_bonds_angstrom": {"Ga149–O164": 2.75}, "largest_move_of_a_host_atom_angstrom": {"within 5 Å": 0.59, "beyond": 0.86}, "included_correction_for_periodic_images_eV": 0.89}, {"charge": "+2", "net_spin_moment_mu_B": 1, "atoms": [{"atom": "H286", "bonds_angstrom": {"O164": 0.973}, "iao_charge": 0.4}, {"atom": "Ga146", "bonds_angstrom": {"N128": 1.944, "N132": 1.96, "N131": 1.973}, "bond_angles_degrees": [105.7, 111.7, 113.3], "iao_charge": 0.62, "iao_charge_in_the_clean_stack": 0.94}, {"atom": "Ga149", "bonds_angstrom": {"N134": 1.887, "N131": 1.889, "N133": 1.902}, "bond_angles_degrees": [115.8, 116.4, 116.8], "iao_charge": 0.94, "iao_charge_in_the_clean_stack": 0.94}, {"atom": "O164", "bonds_angstrom": {"H286": 0.973, "Al211": 1.819, "Al189": 1.967}, "bond_angles_degrees": [87.9, 106.8, 120.8], "iao_charge": -0.73, "iao_charge_in_the_clean_stack": -0.84}], "new_bonds_angstrom": {"O164–H286": 0.97}, "broken_bonds_angstrom": {"Ga149–O164": 2.54}, "largest_move_of_a_host_atom_angstrom": {"within 5 Å": 0.4, "beyond": 0.14}, "hirshfeld_spins": {"Ga146": 0.36, "Al211": 0.11, "N132": 0.1, "Al200": 0.06}, "hyperfine_couplings_MHz": [{"atom": "Ga146", "isotope": "Ga-69", "isotropic": 1394.7, "principal_values": [1307.5, 1310.2, 1566.3]}, {"atom": "N132", "isotope": "N-14", "isotropic": 33.3, "principal_values": [28.1, 28.3, 43.4]}, {"atom": "Al211", "isotope": "Al-27", "isotropic": 32.3, "principal_values": [26.6, 26.9, 43.3]}, {"atom": "O164", "isotope": "O-17", "isotropic": -28.3, "principal_values": [-40.9, -22.1, -22.0]}], "localised_orbitals": [{"eV": 0.94, "spin": "up", "filling": 1.0, "share_on_the_near_atoms": 0.58, "largest_shares": {"Ga146": 0.33, "N132": 0.11, "Al211": 0.09, "N131": 0.06}}, {"eV": 2.9, "spin": "down", "filling": 0.0, "share_on_the_near_atoms": 0.55, "largest_shares": {"Ga146": 0.3, "N132": 0.09, "Al211": 0.09, "N131": 0.05}}], "included_correction_for_periodic_images_eV": 0.44}, {"charge": "+1", "net_spin_moment_mu_B": 0, "atoms": [{"atom": "H286", "bonds_angstrom": {"Ga146": 1.667}, "iao_charge": -0.19}], "new_bonds_angstrom": {"Ga146–H286": 1.67}, "largest_move_of_a_host_atom_angstrom": {"within 5 Å": 0.22, "beyond": 0.09}, "included_correction_for_periodic_images_eV": 0.11, "near_atoms_angstrom": {"H286": [0.0, 0.0, 0.0], "Ga146": [-0.15, -0.3, -1.63], "Al211": [1.65, 0.51, 0.99], "Al200": [-1.5, 1.25, 1.19], "O232": [0.31, 1.36, 1.98], "O164": [2.29, -1.04, 0.39], "N132": [0.26, 1.54, -2.18], "O177": [-1.53, -0.33, 2.21], "O157": [-2.71, 0.34, 0.13], "N131": [1.14, -1.62, -2.2], "O165": [2.43, 1.82, 0.18], "O156": [-1.9, -2.38, 0.12], "N128": [-1.89, -0.87, -2.27], "O162": [-1.38, 2.76, 0.15], "Al214": [-2.67, -1.12, 1.15], "O246": [0.83, -1.32, 2.89], "Ga150": [2.09, 1.96, -1.64]}}], "hydrogen's_vibrations_in_r²SCAN": {"charge": "+1", "stretches_with_only_that_bond's_atoms_moving_per_cm": [{"bond": "Ga146–H286", "length_angstrom": 1.662, "with_H": {"harmonic": 1615, "anharmonic_fundamental": 1606}, "with_D": {"harmonic": 1151, "anharmonic_fundamental": 1146}}], "harmonic_modes_of_its_H_with_all_other_atoms_held_per_cm": [770, 890, 1614], "their_zero_point_energy_eV": {"H": 0.203, "D": 0.144}}, "higher_forms_with_the_passivant": {"charge +3": {"HSE06": [{"eV_higher": 0.34, "net_spin_moment_mu_B": 0, "new_bonds_angstrom": {"O162–H286": 0.97, "O212–Al228": 1.91, "O217–Al276": 2.0}}], "r²SCAN": [{"eV_higher": 0.17, "net_spin_moment_mu_B": 0, "new_bonds_angstrom": {"O162–H286": 0.98, "O212–Al228": 1.92, "O217–Al276": 2.01}}, {"eV_higher": 0.28, "net_spin_moment_mu_B": 0, "new_bonds_angstrom": {"O160–H286": 1.01}}, {"eV_higher": 0.53, "net_spin_moment_mu_B": 0, "new_bonds_angstrom": {"O177–H286": 0.97, "Al214–O238": 2.12}}, {"eV_higher": 0.73, "net_spin_moment_mu_B": 0, "new_bonds_angstrom": {"N131–H286": 1.04}, "broken_bonds_angstrom": {"Ga116–N131": 2.69}}]}, "charge +2": {"r²SCAN": [{"eV_higher": 0.34, "net_spin_moment_mu_B": 1, "new_bonds_angstrom": {"O160–H286": 1.02}}]}, "charge +1": {"r²SCAN": [{"eV_higher": 1.38, "net_spin_moment_mu_B": 0, "new_bonds_angstrom": {"Ga146–Al211": 2.78, "O164–H286": 0.98}, "broken_bonds_angstrom": {"Ga149–O164": 2.31}}, {"eV_higher": 1.46, "net_spin_moment_mu_B": 0, "new_bonds_angstrom": {"Ga146–Al211": 2.52, "O165–H286": 0.97}, "broken_bonds_angstrom": {"O165–Al275": 2.3, "Al211–O267": 2.76}}, {"eV_higher": 1.58, "net_spin_moment_mu_B": 0, "new_bonds_angstrom": {"O157–H286": 0.97, "Al214–O238": 1.99}}]}}, "charges_tried_and_not_held_with_the_passivant": {"r²SCAN": {"0": "an electron lay in the stack's own empty states, wholly or in part"}}, "run_times": ["r²SCAN relaxation in our DFT code, 63 runs (284 to 286 atoms): 55 to 1,652 s each on 16 vCPUs (AMD EPYC, Intel Xeon, Intel Xeon 6975P-C, Intel Xeon Platinum 8488C).", "search of the defect's forms with the learned potential PET-MAD, 6 runs (284 to 286 atoms): 143 to 415 s each on 16 vCPUs (Intel Xeon).", "r²SCAN single point with a search for lower states in our DFT code, 9 runs (284 to 286 atoms): 111 to 929 s each on 16 vCPUs (AMD EPYC, Intel Xeon, Intel Xeon 6975P-C).", "r²SCAN rough single points on the proposed forms in our DFT code, 9 runs (284 to 286 atoms): 70 to 240 s each on 16 vCPUs (AMD EPYC, AMD EPYC 9755, Intel Xeon).", "relaxations with a learned potential, and not DFT, 19 runs (284 to 286 atoms): 7 to 21 s each on one shared H100.", "HSE06 relaxation in our DFT code, 7 runs (285 to 286 atoms): 322 to 667 s each on 16 vCPUs (AMD EPYC, AMD EPYC 9755, Intel Xeon).", "HSE06 single point with a search for lower states in our DFT code, 4 runs (284 to 285 atoms): 33 to 48 s each on one H200.", "HSE06 relaxation in our DFT code, 3 runs (284 atoms): 13 to 21 s each on one H200.", "HISS single point with a search for lower states in our DFT code, 4 runs (284 to 285 atoms): 49 to 76 s each on one H200.", "TASK single point with a search for lower states in our DFT code, 4 runs (284 to 285 atoms): 140 to 397 s each on 16 vCPUs (AMD EPYC, Intel Xeon).", "r²SCAN relaxation in our DFT code, 12 runs (285 to 286 atoms): 11 to 19 s each on one H100.", "HSE06 relaxation in our DFT code, 2 runs (285 to 286 atoms): 708 to 779 s each on 32 vCPUs (Intel Xeon).", "HSE06 single point with a search for lower states in our DFT code, 6 runs (285 to 286 atoms): 678 to 1,293 s each on 32 vCPUs (AMD EPYC, Intel Xeon).", "HISS single point with a search for lower states in our DFT code, 3 runs (285 atoms): 52 to 64 s each on one H100.", "TASK single point with a search for lower states in our DFT code, 3 runs (285 atoms): 13 to 17 s each on one H100.", "r²SCAN displacements of hydrogen in our DFT code (285 atoms): 693 s on 16 vCPUs (AMD EPYC 9755).", "r²SCAN single point with a search for lower states in our DFT code, 2 runs (286 atoms): 12 s each on one H100."]}